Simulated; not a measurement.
{"material": "amorphous Bi₆₄Ba₃₆ oxide", "nominal_atomic_percent": {"Ba": 15.52, "Bi": 27.59, "O": 56.9}, "how_its_cells_were_made": "The learned potential PET-MAD-S 1.6 cooled 6 melts of about 101 atoms (starting temperature 4100 to 4300 K) at 90 to 96 K/ps, with its pressure corrected to DFT's, to 45% of their starting temperature, and then to 300 K in a few ps. VASP, in r²SCAN+rVV10 without spin, then relaxed each glass's atoms and volume at 0 K. Springs kept the hot anions from pairing. So fast a quench leaves more disorder than a real glass has, and the composition may really crystallise or unmix.", "cells": 4, "density": {"method": "The volume that VASP's r²SCAN+rVV10 gave after the learned potential's quench.", "known_error": "It was 4% from the measured density (root mean square) in 45 oxide glasses and dense films.", "g_per_cm3": 7.14}, "thermal_conductivity": {"method": "Calculated by the harmonic theory of Allen and Feldman, in r²SCAN+rVV10 without spin, by our plane-wave PAW DFT code. That relaxed each cell's atoms again at its volume, to 0.003 eV/Å, and found its force constants by perturbation theory, at 500 eV and Γ. They were interpolated to 4×4×4 wavevectors, with the long-ranged forces of the Born charges. A mode's diffusivity sums its couplings to the others by the heat flux, and we gave that sum's delta function a Gaussian's standard deviation of 0.6 to 0.62 meV, which is four spacings of the lower half of the modes. The modes have Bose–Einstein statistics, and the structure is frozen at every temperature. Anharmonicity, the long free paths of sound waves, any electrons' heat and a film's interfaces are left out.", "known_error": "It usually reads low, and it failed its check on films. For about 55 bulk oxide glasses at room temperature, it gave a median 0.8 of the measured value, and 0.65 to 1.1 for eight in ten. About a quarter of those were measured as diffusivities, which we multiplied by our own heat capacities. For 19 oxide and nitride films the median was 0.8 too, but that range was 0.5 to 1.6, and it predicted the changes between one laboratory's films no better than assuming none. In–Zn and In–Ga–Zn oxides read 0.45 to 0.75, and no oxide of Hf or Zr could be checked. Other temperatures are nearly unchecked, and the cold values can be much lower still, as Si₃N₄'s was at 100 K.", "numerical_tests": "In tests on three to fourteen oxide cells each, other k-points, a higher cutoff or HSE06 moved the value at 300 K by under 2%. Twice the atoms moved Al₂O₃'s by 2%, and SiO₂'s by −1 ± 8%. VASP's force constants, with our own sum, agreed within 3% in two cells.", "at_300_k_w_per_m_k": 0.407, "its_standard_error_over_the_cells": 0.008, "by_cell_at_300_k_w_per_m_k": {"1": 0.421, "2": 0.394, "3": 0.392, "4": 0.421}, "thermal_diffusivity_at_300_k_mm2_per_s": 0.233, "by_temperature_w_per_m_k": {"100 K": 0.259, "150 K": 0.32, "200 K": 0.361, "250 K": 0.388, "300 K": 0.407, "400 K": 0.429, "500 K": 0.44, "600 K": 0.447}}, "minimum_thermal_conductivity": {"method": "Cahill and Pohl's formula, for comparison, with the speeds of sound from Voigt's averages of VASP's r²SCAN+rVV10 elastic constants. For those a learned potential proposed how the ions follow a strain.", "known_error": "For about 75 oxides and nitrides, the value at 300 K was a median 1.0 times the measured one, and 0.7 to 1.6 for eight in ten. Such cells' Young's moduli average about a fifth under the measured ones, so the speeds are probably a tenth low.", "longitudinal_and_transverse_speeds_km_per_s": [2.59, 1.4], "at_300_k_w_per_m_k": 0.39, "at_high_temperature_w_per_m_k": 0.4}, "thermodynamics": {"method": "Our harmonic sums over the same r²SCAN+rVV10 modes of our DFT code, at constant volume.", "known_error": "They weren't checked against measurements. They leave out anharmonicity, expansion, the glass transition and the configurational entropy.", "heat_capacity_j_per_g_k": {"100 K": 0.148, "150 K": 0.187, "200 K": 0.214, "250 K": 0.233, "300 K": 0.245, "400 K": 0.259, "500 K": 0.267, "600 K": 0.272}, "vibrational_entropy_at_300_k_j_per_k_and_mole_of_atoms": 31.9, "zero_point_energy_mev_per_atom": 44.5}, "vibrations": {"method": "Our sums over the same harmonic r²SCAN+rVV10 modes and Allen–Feldman diffusivities of our DFT code, with the cells pooled. A participation ratio is 1 where all atoms share a mode's energy equally.", "known_error": "They weren't checked against measurements. In four cells of various glasses, VASP's wavenumbers agreed within about 5 cm⁻¹ (root mean square). So small a cell describes the lowest band poorly, and overstates a localised mode's participation ratio.", "columns": ["per cent of the modes", "their mean diffusivity in mm²/s", "per cent of the conductivity at 300 K", "their mean participation ratio at Γ", "per cent of the infrared intensity at Γ, by the Born charges of every cell"], "by_wavenumber_per_cm": {"0 to 50": [10.0, 0.37, 18.3, 0.28, 0.6], "50 to 100": [19.4, 0.253, 24.2, 0.3, 2.9], "100 to 150": [14.3, 0.174, 12.1, 0.31, 5.5], "150 to 200": [8.6, 0.15, 6.0, 0.25, 8.8], "200 to 250": [8.1, 0.224, 8.2, 0.24, 14.5], "250 to 300": [6.8, 0.252, 7.4, 0.22, 10.1], "300 to 350": [5.7, 0.273, 6.3, 0.21, 7.9], "350 to 400": [5.1, 0.211, 4.1, 0.16, 7.9], "400 to 450": [4.4, 0.165, 2.5, 0.13, 8.8], "450 to 500": [5.3, 0.21, 3.6, 0.16, 14.5], "500 to 550": [4.4, 0.247, 3.3, 0.17, 9.7], "550 to 600": [4.6, 0.23, 2.9, 0.16, 6.1], "600 to 650": [3.1, 0.128, 1.0, 0.1, 2.4], "650 to 700": [0.3, 0.07, 0.1, 0.04, 0.5]}}, "dielectric_response": {"method": "Perturbation theory in r²SCAN+rVV10 by our DFT code, on a shifted 2×2×2 mesh, with the ions' part from the harmonic modes at Γ. One soft mode can dominate that part in a cell, so these are medians over every cell.", "known_error": "These weren't themselves checked against measurements. In 356 oxide cells both constants were a median 2% above those of a method in VASP, whose static constant erred by about 25% against measured oxides. That one was 1.6 to 1.8 times too high for five of nine films with much La or Zr, and only 0.4 to 0.6 of the four highest measured constants, those of Nb₂O₅, SrTa₂O₆, LaLuO₃ and a bismuth borate.", "electronic_dielectric_constant": 4.43, "static_dielectric_constant": 18.8, "mean_born_charges_e": {"Ba": 2.79, "Bi": 3.34, "O": -2.37}}, "notes_on_the_results": {"remarks": ["2 melts gave no relaxation. The relaxation stalled."]}, "run_times": ["r²SCAN+rVV10 relaxation, perturbation theory with a field and Allen–Feldman sums in our DFT code, 4 runs (100 to 102 atoms): 951 to 2,555 s each on 16 vCPUs (AMD EPYC)."]}